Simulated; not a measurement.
{"formula": "CoSb3", "space_group": "Im-3", "property": "relaxed structure and ground state", "method": {"name": "PBEsol", "program": "VASP 6.6.1", "in_general": "The crystal is relaxed with density functional theory in VASP, a plane-wave PAW code, using PBEsol, a GGA functional, with spin. DFT starts from a learned potential's guess (PET-MAD or PET-OMat) where that lies near the starting structure, and from the starting structure too where the guess goes far. A few collinear magnetic orders are tried wherever a moment survives, and the relaxation keeps the starting symmetry unless such an order lowers it. All this is at 0 K, for perfectly ordered crystals, without zero-point energy, spin–orbit coupling, a Hubbard U or long-range dispersion forces. VASP gives the energies, forces and stresses, and our own optimiser moves the atoms and the cell, with the stress corrected for the finite cutoff."}, "values": {"volume_Å3_per_atom": 22.68, "density_g_per_cm3": 7.76, "formation_energy_eV_per_atom": -0.221, "band_gap_eV": 0.27, "least_direct_gap_eV": 0.27, "magnetic_order": "none"}, "structure": {"cell": {"a": 8.987}, "sites": [["Co", "8c", 0.25, 0.25, 0.25], ["Sb", "24g", 0, 0.1597, 0.3332]], "relaxed_in": "PBEsol", "starting_structure": "a measured one from the Crystallography Open Database", "before_relaxation": {"space_group": "Im-3", "cell": {"a": 9.035}, "sites": [["Co", "8c", 0.25, 0.25, 0.25], ["Sb", "24g", 0, 0.1602, 0.3351]]}}, "measured": ["Measured at an unlisted temperature: a = 9.035 Å (Acta Chemica Scandinavica A 28, 99, 1974; COD 9015513). The relaxed volume is 1.6% smaller. In the measured cell, the relaxed fractional coordinates put every atom within 0.02 Å of its measured place."], "notes_on_the_results": {"notes": ["Relaxed CoSb₃: space group Im-3, 16 atoms in the primitive cell, 22.68 Å³ per atom, 7.76 g/cm³", "Neighbours: Co has 6 Sb at 2.50 Å [octahedron, angles 86 to 94°]. Sb has 2 Co at 2.50 Å (128° apart) and 2 Sb at 2.87 and 3.00 Å.", "Formation energy: −0.221 eV per atom, from ferromagnetic hcp Co (space group P6_3/mmc) and rhombohedral Sb (space group R-3m).", "Magnetism: no moments survive from a start with parallel spins.", "Band gap (PBEsol): 0.27 eV, direct, at Γ."]}, "run_times": {"this_calculation": ["VASP, PBEsol single point, 2 runs (16 atoms): 69 s (4×4×4 k-mesh) and 81 s (3×3×3 k-mesh, spin-polarised, light settings) on 32 vCPUs.", "The learned potential PET-OMat, finite-difference Hessian to precondition DFT's relaxation (16 atoms): 12 s on 4 vCPUs (AMD EPYC).", "VASP, PBEsol relaxation (16 atoms, 3×3×3 k-mesh, 4 steps): 3.9 min on 32 vCPUs (AMD EPYC).", "VASP, PBEsol single point with band energies (16 atoms, 4×4×4 k-mesh, bands at 42 k-points): 6.2 min on 32 vCPUs (AMD EPYC).", "Together these used 6.7 vCPU-hours."]}}